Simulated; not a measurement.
{"formula": "MnPt3Al2", "space_group": "Imma", "property": "magnetic ground state among collinear orders", "method": {"name": "r²SCAN", "program": "dft", "known_error": "On metals of V to Ni other than oxides and halides in our tests, it told rightly whether a magnet has a net moment or is an antiferromagnet in 82 of 96, made strong magnets' net moments 14% too large on average, and gave moments to 13 of 22 that have no magnetic order. Its competing phases and elements may have used any of our builds. Put on one zero, their energies agreed within 0.13 meV per atom in nine of ten, but about one magnetic run in fifty ended in another state."}, "notes": ["The moments are spins alone, and a site's is that within a sphere whose radius is about 0.4 of its atom's shortest bond.", "A label such as Pt2 counts that element's sites, in the structure's order.", "The values with spin–orbit coupling rest on a further run, with no atom moved and the spins started along c. All the others leave it out.", "Plain r²SCAN's moments in the antiferromagnetic metals that we tested were about right where the measured ones are large, but 1 to 2 μB too high where those are about 2 μB or less. Plain r²SCAN also gives moments, small or large, to many metals that have no magnetic order."], "caution": "Some of these results are doubtful; see the notes after them.", "values": {"magnetic_order": "antiferromagnetic", "kind_of_order_is_decided_in_this_method": true, "net_moment_μB_per_formula_unit": 0.0, "site_moments_μB": {"Mn": [4.05, -4.05], "Pt2": [0.04, -0.04]}, "with_spin_orbit": {"sizes_of_spin_moments_μB": {"Mn": 4.04}}, "without_it_on_the_same_k_points": {"sizes_of_spin_moments_μB": {"Mn": 4.05}}, "list_of_orders": [{"order": "the ground state's order (spins opposed in all of the Mn–Mn pairs at 2.77 Å and all at 5.47 Å)", "energy_meV_per_magnetic_atom": -82}, {"order": "spins opposed in none of the Mn–Mn pairs at 2.77 Å and all at 5.47 Å", "energy_meV_per_magnetic_atom": -46}, {"order": "spins opposed in all of the Mn–Mn pairs at 2.77 Å and half at 5.47 Å", "energy_meV_per_magnetic_atom": -44}, {"order": "spins opposed in half of the Mn–Mn pairs at 2.77 Å and all at 5.47 Å", "energy_meV_per_magnetic_atom": -29}, {"order": "parallel spins", "energy_meV_per_magnetic_atom": 0}]}, "structure": {"cell": {"a": 4.062, "b": 7.079, "c": 12.057}, "sites": [["Mn", "4e", 0, 0.25, 0.1743], ["Pt", "4a", 0, 0, 0], ["Pt", "8h", 0, 0.0238, 0.6643], ["Al", "4e", 0, 0.25, 0.4873], ["Al", "4e", 0, 0.25, 0.8378]], "relaxed_in": "r²SCAN", "starting_structure": "a calculated one from the Alexandria database"}, "ground_state": {"method": "r²SCAN", "program": "dft", "energy_above_hull_meV_per_atom": 38}, "notes_on_the_results": {"notes": ["By their coarse meshes of k-points, the list's energies can be several meV off.", "Spins are opposed in all of the Mn–Mn pairs at 2.73 Å. The spins form alternating (001) layers, 1.8 to 4.2 Å apart.", "This is the lowest state found from nine collinear starts. The list's distances and energies, per Mn, are from rougher runs with fewer k-points, on the structure relaxed from parallel spins. With the two compared states relaxed and with the full k-points, this state lies 89 meV per Mn below parallel spins. The list leaves out further states, from −20 up."]}}